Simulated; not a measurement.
{"formula": "HgCl", "space_group": "I4/mmm", "property": "the optical frequencies, with the atoms that move in each", "method": {"name": "lattice dynamics at Γ, starting from the crystal as relaxed in HSE06", "program": "our DFT code", "run_in": "HSE06", "as_run": ["Our DFT code calculated the vibrations at Γ by perturbation theory in HSE06, for the relaxed crystal."], "in_general": "The harmonic frequencies at the zone centre of the primitive cell are calculated in the ground state's own method and magnetic order, for a metal or an insulator. They leave out the longitudinal shift, anharmonicity and the rest of the zone, so they can't show that a crystal is stable. Against 15 or more crystals' measurements, r²SCAN's and HSE06's highest frequency was typically 2 or 3% off, more if soft. Our DFT code gives the force constants, or VASP the forces on displaced atoms, from which our own scripts take them. The scripts impose the crystal's symmetry and the acoustic sum rule, and find the modes."}, "notes": ["Our DFT code calculated the vibrations at Γ by perturbation theory in HSE06, for the relaxed crystal."], "values": {"lowest_optical_vibration_at_Γ_in_cm⁻¹": 36, "highest_vibration_at_Γ_without_the_longitudinal_shift_in_cm⁻¹": 287}, "structure": {"cell": {"a": 4.724, "c": 11.021}, "sites": [["Hg", "4e", 0, 0, 0.1165], ["Cl", "4e", 0, 0, 0.3345]], "relaxed_in": "HSE06", "starting_structure": "a measured one from the Crystallography Open Database"}, "notes_on_the_results": {"notes": ["Optical vibrations at Γ in cm⁻¹, each with the element that has the largest share of its kinetic energy: 36 (×2, 91% Hg), 46 (×2, 85% Cl), 116 (×2, 91% Cl), 159 (73% Hg), 254 (85% Cl), 287 (73% Cl). In a polar crystal these are the transverse frequencies.", "Each element's frequency in cm⁻¹, if one of its atoms moved in every primitive cell, all in step, with the other atoms held, as a root mean square over sites and directions: Hg 96 and Cl 158. The root mean square of all the frequencies at Γ, with the three acoustic ones as zero, is 131 cm⁻¹."]}, "run_times": {"this_calculation": ["Our DFT code, HSE06 DFPT Γ-point phonons with their ground state (4 atoms, 75 k-points): 3.9 min on 16 vCPUs (Intel Xeon)."]}}